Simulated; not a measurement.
{"formula": "CaPdAs", "space_group": "Pnma", "property": "orbital make-up of the electronic states", "method": {"name": "r²SCAN, with Löwdin's projections of the states", "program": "our DFT code", "known_error": "In our tests on 61 crystals, our DFT code and VASP agreed within 0.05 eV on a centre and 1 point on a share nine times in ten, but another choice of orbitals often changes a share by 10 to 60% of itself, and typically moves a centre by 0.1 eV, or by 0.3 for an early metal's d and 0.7 for a metal's p."}, "notes": ["Our DFT code projects the states on free atoms' orbitals, made orthogonal by Löwdin's method, and our own script averages over energy, so counts and shares are approximate.", "A shell's centre is the mean energy of the middle 80% of its filled states, over all its element's atoms, and its marks are the means around their 10% and 90% points. Its count includes its share of the bonds, so a formally empty shell has one too.", "Energies are from the Fermi level, and states are counted down to −12 eV, or −17 for As 4s and As 4p. A shell may have gaps between its marks, so its centre is a mean and needn't be a level. Weight in a distant band can pull a mark far out, and the centre too.", "Densities of states are of both spins, and are converged to about 5%, except beside narrow peaks and in dips. Those at the Fermi level are averaged over about 0.1 eV, so beside a steep edge they take in its tail.", "The rest of the states lies in shells that aren't named, such as most elements' outer s, or in no orbital, as between the atoms. Most metals' empty p shells aren't projected on, so their neighbours' counts and shares take in part of that weight.", "The empty d shell of Ca is projected on for the shares, and not for the counts.", "The d shell of Ca is wide enough to take in part of the neighbours' states, so its weight at the Fermi level can be too high.", "The remaining notes are on the crystal's structure and ground state.", "A crystal with this formula and space group has been made, but this one began from another, predicted structure, and needn't have the same arrangement of atoms."], "structure": {"cell": {"a": 7.133, "b": 4.348, "c": 7.617}, "sites": [["Ca", "4c", 0.0037, 0.25, 0.1996], ["Pd", "4c", 0.1782, 0.25, 0.5765], ["As", "4c", 0.2941, 0.25, 0.9019]], "relaxed_in": "r²SCAN", "starting_structure": "a calculated one from the Alexandria database"}, "values": {"filled_shells": {"Pd 4d": {"electrons_per_atom": 9.4, "centre_eV": -3.03, "lower_mark_eV": -4.5, "upper_mark_eV": -1.4}, "As 4s": {"electrons_per_atom": 1.7, "centre_eV": -11.2, "lower_mark_eV": -11.6, "upper_mark_eV": -6.8}, "As 4p": {"electrons_per_atom": 4.2, "centre_eV": -3.06, "lower_mark_eV": -5.0, "upper_mark_eV": -0.5}}, "states_at_the_fermi_level_per_eV_per_atom": 0.47, "mean_states_per_eV_per_atom_in_ranges_from_the_fermi_level": {"−1.5 to 0 eV": 0.61, "−0.3 to 0 eV": 0.51, "0 to 0.3 eV": 0.43, "0 to 1.5 eV": 0.22}, "shares_at_the_fermi_level_percent": {"As 4p": 43, "Pd 4d": 31, "Ca 3d": 19, "As 4s": 2, "the rest": 5}, "states_at_the_fermi_level_per_eV_per_atom_of_its_element": {"Ca 3d": 0.27, "Pd 4d": 0.43, "As 4s": 0.026, "As 4p": 0.6}}, "ground_state": {"method": "r²SCAN", "program": "our DFT code", "energy_above_hull_meV_per_atom": 13, "magnetic_order": "none"}, "notes_on_the_results": {"notes": ["Within 1.5 eV of the Fermi level the density of states, per eV and atom and averaged over about 0.1 eV, is highest (0.77) at −1.25 eV. Within 1.5 eV of the Fermi level it is lowest (0.011) at the upper end of that range.", "The remaining notes are on the crystal's structure and ground state.", "The crystal lies 13 meV per atom above another structure of this formula, one built by analogy with a form of BaPdAs, in space group P-6m2."]}, "run_times": {"this_property": ["Our DFT code, r²SCAN single point with density of states, 2 runs (12 atoms, 200 k-points, 1,215-point k-mesh for the density of states): 41 to 53 s each on 16 vCPUs (Intel Xeon).", "Of these, the runs added for the analysis of the shells (methods run: r²SCAN) used 11 vCPU-minutes.", "Of these, the runs added for the analysis of the Fermi level (methods run: r²SCAN) used 14 vCPU-minutes.", "A calculation may also rest on runs that weren't added for it."]}}